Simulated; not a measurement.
{"formula": "Mg2FeTeO6", "space_group": "P1", "property": "lattice thermal conductivity", "of": {"temperature_K": 600}, "method": {"name": "the phonons' Boltzmann equation with three-phonon, four-phonon and isotope scattering but none by spins, and wave-like tunnelling between branches, on forces from r²SCAN+U", "program": "The DFT code, phono3py 4.13 and FourPhonon 1.3, with our own scripts for the force constants", "known_error": "In our test of r²SCAN near 300 K on 44 crystals that are bonded in three dimensions, it lay typically 13% above single crystals' measured values and 50% above polycrystals', and one in ten was off by a factor of 2. None of those was a metal or a magnet, or held hydrogen."}, "notes": ["The crystal is taken as perfectly ordered, and any mixing of its elements on one kind of site, as in a solid solution, would usually lower the conductivity, and greatly if their masses differ widely.", "The conductivity is a mean over directions, for the perfect lattice as it is at 0 K, whether or not that survives to this temperature.", "The force constants were fitted to the forces in 142 randomly displaced supercells, with Born charges found by perturbation theory with PBEsol+U, on the crystal as relaxed in that, with a U of 3.5 eV on Fe.", "The forces are those of the antiferromagnetic state that was calculated, at 0 K. Heat that the spins carry is left out, and so is their scattering of phonons. That scattering would lower the lattice's part, above all where the spins are disordered. In our test at 300 K, MnF₂, MnO and MnTe, and NiO and Fe₂O₃ with a U, came out at 0.7 to 1.4 times their measured conductivities, but Cr₂O₃ at 3.4 times.", "The strongest bonds set the cubic forces' share, which says little of a loosely held atom.", "The carriers' medians are weighted by the heat that each mode carries, and that of the free path needn't be the product of the other two. These medians follow whichever modes still carry the heat, so more scattering can raise them.", "Branches are counted from the lowest at each wavevector.", "The phonons' mesh has 1,089 wavevectors, and a listed mode's share of the heat is that of all its equivalent wavevectors together. The modes nearest Γ also stand for the longer waves that the mesh misses, so their shares, and those of the lowest frequencies, depend on the mesh.", "Tunnelling between branches is in the conductivity, and is left out of the shares of the heat and of the medians.", "An element's sites are numbered in the order in which the structure lists them.", "The heat capacity and the diffusivity too are the vibrations' alone.", "Wavevectors q are in the reciprocal axes of the conventional cell.", "The values leave out spin–orbit coupling.", "The remaining notes are on the crystal's structure and ground state.", "In our tests on oxides, the gap in r²SCAN with a U missed measured ones by 0.5 eV on average, and was about as often too wide as too narrow.", "r²SCAN+U can choose the wrong magnetic order, or give one to a crystal that really has none."], "caution": "Some of these results are doubtful; see the notes after them.", "values": {"conductivity_W_per_m_K": 3.8, "conductivity_by_axis_W_per_m_K": {"a": 4.0, "b": 3.8, "c": 3.8}, "principal_conductivities_W_per_m_K": [3.5, 3.9, 4.2], "isotopically_pure_conductivity_W_per_m_K": 3.8, "conductivity_in_100_nm_grains_W_per_m_K": 3.1, "conductivity_by_axis_within_one_100_nm_grain_W_per_m_K": {"a": 3.3, "b": 3.1, "c": 3.0}, "frequency_below_which_heat_is_carried_in_100_nm_grains_cm-1": {"50%": 91, "90%": 207}, "percent_of_heat_by_the_lowest_three_branches_in_100_nm_grains": 84, "lattice_thermal_diffusivity_mm2_per_s": 1.1, "isochoric_heat_capacity_MJ_per_m3_K": 3.52, "heat_carriers": {"median_free_path_nm": 16, "median_speed_km_per_s": 3.5, "median_lifetime_ps": 3.9, "percent_of_heat_capacity_that_carries_half_the_heat": 0.68}, "frequency_below_which_heat_is_carried_cm-1": {"50%": 81, "90%": 172}, "percent_of_heat_by_frequency_cm-1": {"0 to 50": 20, "50 to 100": 46, "100 to 150": 21, "150 to 200": 5, "200 to 250": 1, "250 to 300": 2, "300 to 350": 1, "over 350": 4}, "percent_of_heat_by_branch": {"1": 24, "2": 35, "3": 29, "4": 2, "5": 1, "6": 1, "7 to 30": 8}, "modes_that_carry_the_most_heat": [{"branch": 3, "at": "q = (0, 0, 1/9)", "equivalent_wavevectors": 2, "frequency_cm-1": 55, "speed_km_per_s": 6.7, "lifetime_ps": 18, "percent_of_heat": 3.2}, {"branch": 3, "at": "q = (1/11, 0, 0)", "equivalent_wavevectors": 2, "frequency_cm-1": 52, "speed_km_per_s": 7.2, "lifetime_ps": 14, "percent_of_heat": 2.7}, {"branch": 3, "at": "q = (0, 1/11, −1/9)", "equivalent_wavevectors": 2, "frequency_cm-1": 54, "speed_km_per_s": 6.8, "lifetime_ps": 12, "percent_of_heat": 2.2}, {"branch": 3, "at": "q = (1/11, −1/11, 0)", "equivalent_wavevectors": 2, "frequency_cm-1": 50, "speed_km_per_s": 6.9, "lifetime_ps": 12, "percent_of_heat": 2.1}, {"branch": 1, "at": "q = (0, 1/11, 0)", "equivalent_wavevectors": 2, "frequency_cm-1": 28, "speed_km_per_s": 3.9, "lifetime_ps": 32, "percent_of_heat": 1.8}, {"branch": 2, "at": "q = (1/11, −1/11, 1/9)", "equivalent_wavevectors": 2, "frequency_cm-1": 36, "speed_km_per_s": 3.9, "lifetime_ps": 31, "percent_of_heat": 1.7}, {"branch": 2, "at": "q = (1/11, 0, −1/9)", "equivalent_wavevectors": 2, "frequency_cm-1": 35, "speed_km_per_s": 3.9, "lifetime_ps": 29, "percent_of_heat": 1.6}, {"branch": 2, "at": "q = (0, 1/11, 0)", "equivalent_wavevectors": 2, "frequency_cm-1": 32, "speed_km_per_s": 3.8, "lifetime_ps": 27, "percent_of_heat": 1.4}], "heat_capacity_weighted_anharmonic_linewidth_percent_of_frequency": 3.3, "cubic_forces_at_classical_thermal_displacements_percent_of_harmonic": 21, "four_phonon_percent_of_heat_carrying_phonons_scattering": 8, "tunnelling_percent_of_conductivity": 13}, "structure": {"cell": {"a": 5.156, "b": 5.18, "c": 5.507, "alpha": 117.1, "beta": 91.07, "gamma": 119.43}, "sites": [["Mg", "1a", 0, 0, 0], ["Mg", "1a", 0.4911, 0.9807, 0.4755], ["Fe", "1a", 0.2818, 0.5599, 0.8455], ["Te", "1a", 0.7951, 0.5859, 0.3857], ["O", "1a", 0.0569, 0.4746, 0.1795], ["O", "1a", 0.1736, 0.0466, 0.6515], ["O", "1a", 0.4223, 0.1193, 0.1815], ["O", "1a", 0.5995, 0.7678, 0.6544], ["O", "1a", 0.6901, 0.7505, 0.1725], ["O", "1a", 0.8855, 0.472, 0.6578]], "relaxed_in": "r²SCAN+U (U = 2.5 eV on Fe)", "starting_structure": "a calculated one from the Alexandria database"}, "ground_state": {"method": "r²SCAN+U", "program": "dft", "energy_above_hull_meV_per_atom": 61, "magnetic_order": "antiferromagnetic"}, "notes_on_the_results": {"notes": ["Those differ slightly, which adds to the error of any difference between the runs, and can by itself fail a check.", "The direction of the lowest principal value lies 31° from the normal to a and b.", "The conductivity would be 8% higher without four-phonon scattering, and unchanged in the relaxation-time approximation.", "Our own correction for the longest sound waves, which phono3py's mesh samples poorly, gives 12% of the conductivity.", "The grains' walls are taken to scatter every phonon. The conductivity in grains includes 0.49 W/(m K) of tunnelling, which was calculated again with the walls' scattering added to the modes' widths. The values by axis within one grain include tunnelling.", "Tunnelling isn't calculated again for the mean values without four-phonon scattering and with one isotope of each element, but is held at 0.49 W/(m K).", "By the fitted force constants, the lowest optical mode at Γ is 160 cm⁻¹, with 65% of its kinetic energy on Fe, 13% on Mg, 11% on Te and 11% on O; and the lowest mode of the waves that double the cell, at q = (0, 0, 1/2), is 90 cm⁻¹, with 53% of its kinetic energy on Te, 30% on O and 15% on Mg (10% on Mg2). A mode can be low because its atoms are heavy, so these shares needn't show which atom is held most loosely.", "A separate calculation of its harmonic spectrum, by frozen waves, found no imaginary mode at its own wavevectors."]}, "run_times": {"this_property": ["Drawing of randomly displaced supercells: 4 s on 4 vCPUs (AMD EPYC).", "r²SCAN+U single point, 144 runs (spin-polarised): from 35 s (60 atoms, 12 k-points) to 9.8 min (100 atoms, 2×2×2 k-mesh) on 16 vCPUs, summing to 5.6 h.", "r²SCAN+U single point (60 atoms, 12 k-points, spin-polarised): 16 min on 16 vCPUs (AMD EPYC).", "r²SCAN+U single point (100 atoms, 8 k-points, spin-polarised): 20 min on 32 vCPUs (AMD EPYC).", "r²SCAN+U single point, with its SCF unconverged (100 atoms, 8 k-points, spin-polarised): 18 min on 16 vCPUs (AMD EPYC).", "PBEsol+U single point, 4 runs (20 atoms, spin-polarised): from 7 s (24 k-points, light settings) to 32 s (48 k-points) on 4 vCPUs (AMD EPYC), summing to 64 s.", "PBEsol+U single point (20 atoms, 192 k-points, spin-polarised): 27 s on 16 vCPUs (AMD EPYC).", "PBEsol+U search for the lowest filling of the orbitals, 2 runs (20 atoms, 12 k-points, spin-polarised, light settings): 6 to 9 s each on 4 vCPUs (AMD EPYC).", "PBEsol+U relaxation (20 atoms, 48 k-points, spin-polarised, 6 steps): 21 s on 16 vCPUs (AMD EPYC).", "PBEsol+U single point with band energies, 2 runs (20 atoms, 192 k-points, spin-polarised): 29 s (bands at 31 k-points) and 55 s (bands at 153 k-points) on 16 vCPUs (AMD EPYC).", "PBEsol+U DFPT permittivity and Born charges with their ground state (20 atoms, 108 k-points, 144-point k-mesh for the field's response in a reduced basis, spin-polarised): 6.6 min on 16 vCPUs (AMD EPYC).", "phono3py and FourPhonon, phonon Boltzmann transport with three-phonon scattering and randomly sampled four-phonon processes, after a fit of force constants to given forces (10 atoms, 1,089 three-phonon q-points): 15 min on 16 vCPUs (Intel Xeon).", "Together these used 115 vCPU-hours."]}}